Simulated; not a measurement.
{"formula": "Rb2WSe4", "space_group": "Pnma", "property": "Bader charges", "method": {"name": "r²SCAN+rVV10, with Bader's analysis of the density", "program": "our DFT code", "known_error": "In our tests on over 100 crystals, our DFT code's and VASP's mean charges of an element differed by 0.01 e in the median, and by about 0.3 e at most, in perchlorates, where our DFT code's match a calculation with all the electrons."}, "notes": ["Sites are numbered by element in the order of the structure's list, and are given only where an element's atoms differ by 0.05 e or more.", "A Bader charge is not an oxidation state: in a salt it's usually smaller, and in an alloy it also counts how the atoms share the space.", "Our own script averages the atoms' charges, and gives any maximum of the density on a bond between two like atoms of a non-metal or metalloid to those atoms.", "The values leave out spin–orbit coupling.", "The remaining notes are on the crystal's structure and ground state.", "The gap in r²SCAN+rVV10 is typically 20 to 30% too narrow, by our tests."], "structure": {"cell": {"a": 9.983, "b": 7.243, "c": 12.764}, "sites": [["Rb", "4c", 0.0455, 0.25, 0.1593], ["Rb", "4c", 0.3393, 0.25, 0.8883], ["W", "4c", 0.2493, 0.25, 0.5722], ["Se", "4c", 0.2139, 0.25, 0.3929], ["Se", "4c", 0.4775, 0.25, 0.612], ["Se", "8d", 0.1481, 0.5071, 0.644]], "relaxed_in": "r²SCAN+rVV10", "starting_structure": "a calculated one from the Materials Project"}, "values": {"mean_charges_e": {"Rb": 0.83, "W": 1.47, "Se": -0.78}, "charges_of_unlike_sites_e": {"Se1": -0.79, "Se2": -0.83, "Se3": -0.75}, "mean_basin_volumes_Å3": {"Rb": 28.4, "W": 17.3, "Se": 39.2}}, "ground_state": {"method": "r²SCAN+rVV10", "program": "our DFT code", "energy_above_hull_meV_per_atom": 0, "magnetic_order": "none"}, "run_times": {"this_property": ["Our DFT code, r²SCAN+rVV10 single point with Bader charges (28 atoms, 54 k-points): 39 s on 16 vCPUs (AMD EPYC)."]}}